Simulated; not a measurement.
{"formula": "Ti2V", "space_group": "Cmmm", "property": "magnetic ground state among collinear orders", "method": {"name": "r²SCAN", "program": "dft", "known_error": "On metals of V to Ni other than oxides and halides in our tests, it told rightly whether a magnet has a net moment or is an antiferromagnet in 82 of 96, made strong magnets' net moments 14% too large on average, and gave moments to 13 of 22 that have no magnetic order. Its competing phases and elements may have used any of our builds. Put on one zero, their energies agreed within 0.13 meV per atom in nine of ten, but about one magnetic run in fifty ended in another state."}, "notes": ["The moments are spins alone, and a site's is that within a sphere whose radius is about 0.4 of its atom's shortest bond.", "A label such as Ti3 counts that element's sites, in the structure's order.", "Plain r²SCAN's moments in the antiferromagnetic metals that we tested were about right where the measured ones are large, but 1 to 2 μB too high where those are about 2 μB or less. Plain r²SCAN also gives moments, small or large, to many metals that have no magnetic order.", "r²SCAN's large moments on V made several metals' volumes over 5% too large in our tests."], "caution": "Some of these results are doubtful; see the notes after them.", "structure": {"cell": {"a": 4.524, "b": 9.785, "c": 4.491}, "sites": [["Ti", "2a", 0, 0, 0], ["Ti", "2c", 0.5, 0, 0.5], ["Ti", "4i", 0, 0.3251, 0], ["V", "4j", 0, 0.1656, 0.5]], "relaxed_in": "r²SCAN", "starting_structure": "a calculated one from the Open Quantum Materials Database"}, "values": {"magnetic_order": "antiferromagnetic", "kind_of_order_is_decided_in_this_method": true, "net_moment_μB_per_formula_unit": 0.0, "site_moments_μB": {"Ti3": [0.91, -0.91], "V": [1.99, -1.99]}, "list_of_orders": [{"order": "spins opposed in none of the Ti3–V pairs at 2.71 Å, all of the Ti3–Ti3 pairs at 2.72 Å, all of the V–V pairs at 2.76 Å and all of the Ti2–V pairs at 2.81 Å", "energy_meV_per_magnetic_atom": -105}, {"order": "the ground state's order (spins opposed in none of the Ti3–V pairs at 2.71 Å, all of the Ti3–Ti3 pairs at 2.72 Å and all of the V–V pairs at 2.76 Å)", "energy_meV_per_magnetic_atom": -105}, {"order": "spins opposed in half of the Ti3–V pairs at 2.71 Å, half of the Ti3–Ti3 pairs at 2.72 Å, half of the V–V pairs at 2.76 Å and 3/4 of the Ti2–V pairs at 2.81 Å", "energy_meV_per_magnetic_atom": -70}, {"order": "spins opposed in all of the Ti3–V pairs at 2.71 Å, none of the Ti3–Ti3 pairs at 2.72 Å and none of the V–V pairs at 2.76 Å", "energy_meV_per_magnetic_atom": -30}, {"order": "spins opposed in all of the Ti3–V pairs at 2.71 Å, none of the Ti3–Ti3 pairs at 2.72 Å, none of the V–V pairs at 2.76 Å and all of the Ti2–V pairs at 2.81 Å", "energy_meV_per_magnetic_atom": 0}]}, "ground_state": {"method": "r²SCAN", "program": "dft", "energy_above_hull_meV_per_atom": 43}, "notes_on_the_results": {"notes": ["By their coarse meshes of k-points, the list's energies can be several meV off.", "The crystal's relaxation began in space group Pmmn with 12 atoms in the primitive cell, and ended within 0.03 Å of the higher symmetry of space group Cmmm.", "Spins are opposed in all of the V–V pairs at 2.80 Å and in all at 3.24 Å. The spins form alternating (010) layers, 1.6 to 3.2 Å apart.", "This is the lowest state found from 58 collinear starts. The list's distances and energies, per V, are from rougher runs with fewer k-points, on the structure relaxed from parallel spins. With the two compared states relaxed and with the full k-points, this state lies 112 meV per V below the state that parallel spins led to. The order that is lowest in the list has no final run to set against this one, so the pattern of the opposed spins is in doubt. Some spins of a parallel start turned over by themselves, so there is no relaxed parallel state to compare with. The list leaves out further states, from −4.5 up."]}}